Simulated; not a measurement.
{"formula": "PrRuGe", "space_group": "P4/nmm", "property": "Bader charges", "method": {"name": "r²SCAN, with Bader's analysis of the density", "program": "our DFT code", "known_error": "In our tests on ten compounds of lanthanides with 4f in the core, our DFT code's charge on the lanthanide was 0.03 to 0.08 e higher than VASP's, and no other element's differed by more."}, "notes": ["A Bader charge is not an oxidation state: in a salt it's usually smaller, and in an alloy it also counts how the atoms share the space.", "Our own script averages the atoms' charges, and gives any maximum of the density on a bond between two like atoms of a non-metal or metalloid to those atoms.", "Electrons between the atoms, as in an electride, count as an atom's unless the density has a maximum there.", "The remaining notes are on the crystal's structure and ground state.", "Pr is calculated as trivalent, with its 4f electrons held in the core, so their moment and levels are left out. Its PAW file is pslibrary's, regenerated with an added f projector that was set by agreement with VASP."], "caution": "The crystal's structure or ground state is in some doubt; see the notes after the results.", "structure": {"origin_choice": 2, "cell": {"a": 4.312, "c": 6.959}, "sites": [["Pr", "2c", 0.25, 0.25, 0.3123], ["Ru", "2a", 0.75, 0.25, 0], ["Ge", "2c", 0.25, 0.25, 0.8144]], "relaxed_in": "r²SCAN", "starting_structure": "a calculated one from the Materials Project"}, "values": {"mean_charges_e": {"Pr": 1.33, "Ru": -0.69, "Ge": -0.64}, "mean_basin_volumes_Å3": {"Pr": 23.9, "Ru": 18.4, "Ge": 22.3}}, "ground_state": {"method": "r²SCAN", "program": "our DFT code", "energy_above_hull_meV_per_atom": 0, "magnetic_order_without_4f_moments": "none"}, "notes_on_the_results": {"notes": ["The remaining notes are on the crystal's structure and ground state.", "Learned potentials relaxed some other structures of this formula and put them higher, and DFT didn't calculate them, so one may still be lower."]}, "run_times": {"this_property": ["Our DFT code, r²SCAN single point with Bader charges (6 atoms, 640 k-points): 30 s on 4 vCPUs (AMD EPYC)."]}}